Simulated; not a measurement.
{"formula": "C22H19NOSe", "space_group": "P1", "property": "band gap", "method": {"name": "HSE06, without phonons or spin–orbit coupling, but for the values that name the coupling", "program": "dft", "known_error": ""}, "notes": ["Coordinates of k are in the reciprocal axes of the conventional cell."], "structure": {"cell": {"a": 6.851, "b": 7.743, "c": 9.128, "alpha": 103.86, "beta": 106.55, "gamma": 99.33}, "sites": [["C", "1a", 0, 0, 0], ["C", "1a", 0.0021, 0.4181, 0.6005], ["C", "1a", 0.0608, 0.1619, 0.967], ["C", "1a", 0.1889, 0.5027, 0.8903], ["C", "1a", 0.3911, 0.5339, 0.7131], ["C", "1a", 0.4117, 0.2079, 0.6098], ["C", "1a", 0.4197, 0.3818, 0.5895], ["C", "1a", 0.4424, 0.0681, 0.498], ["C", "1a", 0.4559, 0.4124, 0.4542], ["C", "1a", 0.4818, 0.1005, 0.3642], ["C", "1a", 0.4878, 0.2726, 0.3424], ["C", "1a", 0.6756, 0.0763, 0.012], ["C", "1a", 0.7377, 0.2403, 0.9826], ["C", "1a", 0.8062, 0.956, 0.0205], ["C", "1a", 0.9002, 0.8706, 0.5487], ["C", "1a", 0.9158, 0.8588, 0.398], ["C", "1a", 0.9283, 0.728, 0.6139], ["C", "1a", 0.9301, 0.2833, 0.9581], ["C", "1a", 0.9602, 0.7043, 0.3131], ["C", "1a", 0.9715, 0.5721, 0.5286], ["C", "1a", 0.9881, 0.5613, 0.3784], ["C", "1a", 0.9828, 0.4534, 0.9165], ["H", "1a", 0.0234, 0.4411, 0.3121], ["H", "1a", 0.0202, 0.3024, 0.5143], ["H", "1a", 0.1014, 0.9062, 0.0086], ["H", "1a", 0.2109, 0.1962, 0.9499], ["H", "1a", 0.3787, 0.1812, 0.7128], ["H", "1a", 0.389, 0.6566, 0.6737], ["H", "1a", 0.4337, 0.933, 0.5139], ["H", "1a", 0.4596, 0.546, 0.4355], ["H", "1a", 0.5045, -0.0095, 0.2767], ["H", "1a", 0.5171, 0.3003, 0.2386], ["H", "1a", 0.5189, 0.5699, 0.8271], ["H", "1a", 0.525, 0.0399, 0.0282], ["H", "1a", 0.6409, 0.3382, 0.9786], ["H", "1a", 0.7555, 0.8272, 0.0419], ["H", "1a", 0.8651, 0.9907, 0.6154], ["H", "1a", 0.8682, 0.3704, 0.6351], ["H", "1a", 0.8953, 0.9703, 0.3471], ["H", "1a", 0.9138, 0.7353, 0.7303], ["H", "1a", 0.9749, 0.695, 0.1966], ["O", "1a", 0.8675, 0.5588, 0.9056], ["N", "1a", 0.1942, 0.4799, 0.7436], ["Se", "1a", 0.404, 0.6048, 0.0805]], "relaxed_in": "r²SCAN+rVV10", "starting_structure": "a measured one from the Crystallography Open Database"}, "values": {"band_gap_eV": 3.05, "gap_type": "indirect", "valence_top_at": "zone-boundary point k = (−0.5, 0.5, 0.5)", "conduction_bottom_at": "zone-boundary point k = (0.5, 0, 0)", "least_direct_gap_eV": 3.09, "least_direct_gap_at": "zone-boundary point k = (−0.5, 0.5, 0.5)", "band_gap_with_spin_orbit_eV": 3.04}, "ground_state": {"method": "r²SCAN+rVV10", "program": "dft", "energy_above_hull_meV_per_atom": 190, "band_gap_eV": 2.28, "magnetic_order": "none"}, "notes_on_the_results": {"notes": ["The gap with spin–orbit coupling is HSE06's, less the 0.01 eV that the coupling takes from the gap in r²SCAN on this structure."]}, "run_times": {"this_property": ["HSE06 single point with band energies (44 atoms, 36 k-points, bands at 7 k-points): 33 s on 32 vCPUs (AMD EPYC).", "r²SCAN single point, 2 runs (44 atoms): 10 s (36 k-points) and 23 s (112 k-points) on 16 vCPUs (AMD EPYC).", "r²SCAN single point with band energies, 3 runs (44 atoms, 36 k-points): from 18 s (bands at 15 k-points) to 31 s (bands at 56 k-points) on 16 vCPUs (AMD EPYC), summing to 76 s.", "r²SCAN+SOC single point with band energies (44 atoms, 36 k-points, with a search for the band edges over many further k-points): 2.2 min on 16 vCPUs (AMD EPYC).", "Together these used 82 vCPU-minutes.", "Of these, the runs added for a study of the band edges with spin–orbit coupling (methods run: r²SCAN, r²SCAN+SOC) used 65 vCPU-minutes.", "A calculation may also rest on runs that weren't added for it."]}}